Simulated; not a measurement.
{"formula": "Nb3Mn2Fe", "space_group": "P4/mmm", "property": "Bader charges", "method": {"name": "r²SCAN, with Bader's analysis of the density", "program": "our DFT code", "known_error": "In our tests on over 100 crystals, our DFT code's and VASP's mean charges of an element differed by 0.01 e in the median, and by about 0.3 e at most, in perchlorates, where our DFT code's match a calculation with all the electrons."}, "notes": ["A Bader charge is not an oxidation state: in a salt it's usually smaller, and in an alloy it also counts how the atoms share the space.", "Our own script averages the atoms' charges, and gives any maximum of the density on a bond between two like atoms of a non-metal or metalloid to those atoms.", "Electrons between the atoms, as in an electride, count as an atom's unless the density has a maximum there.", "The remaining notes are on the crystal's structure and ground state.", "r²SCAN puts the magnetic metals Cr, Fe and Co too low in energy beside many of their compounds, so one that has been made can seem unstable, most of all where that element is among its competing phases.", "r²SCAN can give a metal moments that are too large, or that the real one lacks, and can choose the wrong order."], "values": {"mean_charges_e": {"Nb": 0.73, "Mn": -0.72, "Fe": -0.76}, "mean_basin_volumes_Å3": {"Nb": 14.4, "Mn": 14.2, "Fe": 14.3}}, "structure": {"cell": {"a": 3.055, "c": 9.197}, "sites": [["Nb", "1a", 0, 0, 0], ["Nb", "2g", 0, 0, 0.3314], ["Mn", "2h", 0.5, 0.5, 0.1657], ["Fe", "1d", 0.5, 0.5, 0.5]], "relaxed_in": "r²SCAN", "starting_structure": "a calculated one from the Alexandria database"}, "ground_state": {"method": "r²SCAN", "program": "our DFT code", "energy_above_hull_meV_per_atom": 81, "magnetic_order": "ferromagnetic"}, "run_times": {"this_property": ["Our DFT code, r²SCAN single point with Bader charges (6 atoms, 1,024 k-points, spin-polarised): 67 s on 4 vCPUs (AMD EPYC)."]}}